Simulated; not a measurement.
{"formula": "WTe2", "space_group": "P6_3/mmc", "property": "phonon spectrum", "method": {"name": "harmonic phonons by finite displacements in r²SCAN+rVV10", "program": "The DFT code for the forces and phonopy 4.13 for the interpolation, with our own scripts for the force constants and sums", "known_error": "In our tests of r²SCAN on insulators without moments, the highest optical frequency at Γ, without any longitudinal shift, was typically 1.3% from the measured one (91 crystals) and the entropy at 298 K 1.2% (62), with nine in ten within about 6 and 4%, but one soft polar mode was 30% too low."}, "notes": ["The force constants are from frozen waves at 8 distinct wavevectors, on a superlattice that is at least 12 Å across.", "The LO–TO splitting is from Born charges and ε∞ found by perturbation theory with r²SCAN.", "The sums over the modes are given whether or not the crystal survives to each temperature, and leave out anharmonicity and thermal expansion.", "An instability between the calculated wavevectors could be missed, as could a weak one to a uniform strain.", "The Debye temperature is that of a Debye spectrum with the same mean frequency, and can lie far from the usual one, which rests on the sound waves.", "The dispersion's lines are in the reciprocal axes of the conventional cell, and run from Γ up to the wave that doubles the primitive cell. A point with * is interpolated, which is least sure for the lowest branches, and can make a real mode imaginary. At ζ = 0 the longitudinal modes have their shift for that direction.", "The values leave out spin–orbit coupling.", "The remaining notes are on the crystal's structure and ground state.", "A real form can lie above another if it is made at high pressure or temperature. DFT can also misrank two forms, as r²SCAN puts rutile above anatase, and hcp Co above bcc.", "Without spin–orbit coupling, a narrow gap in r²SCAN+rVV10 of a compound of Sb, Te, Hg or Tl can be too wide as well as too narrow.", "With spin–orbit coupling a gap in r²SCAN+rVV10 is usually too narrow, so it needn't be nearer the real one than the gap without."], "caution": "Some of these results are doubtful; see the notes after them.", "values": {"has_imaginary_modes": false, "highest_frequency_cm-1": 247, "optical_frequencies_at_gamma_cm-1": [22, 22, 32, 123, 123, 125, 125, 180, 184, 199, 199, 200, 200, 244, 247], "frequencies_at_zone_boundary_cm-1": {"A": [15, 15, 15, 15, 23, 23, 124, 124, 124, 124, 182, 182, 200, 200, 200, 200, 246, 246], "M": [71, 75, 80, 83, 98, 105, 138, 141, 155, 161, 172, 173, 196, 196, 208, 208, 213, 213], "L": [73, 73, 81, 81, 102, 102, 139, 139, 158, 158, 173, 173, 196, 196, 208, 208, 213, 213]}, "dispersion_cm-1": {"(ζ, 0, 0)": {"ζ = 0": [0, 0, 0, 22, 22, 32, 123, 123, 125, 125, 180, 184, 199, 199, 200, 205, 244, 247], "ζ = 1/8*": [24, 33, 34, 40, 49, 52, 126, 127, 135, 136, 175, 177, 200, 200, 204, 208, 239, 241], "ζ = 1/4*": [54, 58, 59, 62, 80, 83, 132, 133, 151, 154, 166, 167, 199, 199, 208, 210, 227, 228], "ζ = 3/8*": [69, 73, 83, 84, 88, 90, 137, 139, 157, 162, 167, 170, 197, 197, 208, 210, 217, 217], "ζ = 1/2": [71, 75, 80, 83, 98, 105, 138, 141, 155, 161, 172, 173, 196, 196, 208, 208, 213, 213]}, "(ζ, ζ, 0)": {"ζ = 0": [0, 0, 0, 22, 22, 32, 123, 123, 125, 125, 180, 184, 199, 199, 200, 205, 244, 247], "ζ = 1/6": [61, 67, 70, 73, 79, 83, 137, 139, 153, 157, 164, 165, 200, 200, 207, 209, 223, 224], "ζ = 1/4*": [62, 66, 90, 93, 96, 97, 149, 152, 155, 159, 163, 165, 201, 202, 205, 206, 212, 212], "ζ = 1/3": [45, 45, 103, 103, 107, 109, 151, 151, 159, 160, 160, 161, 201, 201, 206, 207, 208, 208], "ζ = 1/2": [71, 75, 80, 83, 98, 105, 138, 141, 155, 161, 172, 173, 196, 196, 208, 208, 213, 213]}, "(0, 0, ζ)": {"ζ = 0": [0, 0, 0, 22, 22, 32, 123, 123, 125, 125, 180, 184, 199, 199, 200, 200, 246, 247], "ζ = 1/8*": [4, 4, 6, 21, 21, 32, 123, 123, 125, 125, 180, 184, 199, 199, 200, 200, 246, 247], "ζ = 1/4*": [8, 8, 12, 20, 20, 30, 123, 123, 124, 124, 181, 183, 199, 199, 200, 200, 246, 247], "ζ = 3/8*": [12, 12, 18, 18, 18, 27, 124, 124, 124, 124, 181, 183, 199, 199, 199, 199, 246, 247], "ζ = 1/2": [15, 15, 15, 15, 23, 23, 124, 124, 124, 124, 182, 182, 200, 200, 200, 200, 246, 246]}}, "density_of_states": {"bin_width_cm-1": 20, "percent_of_modes": [0, 2, 5, 11, 12, 2, 7, 14, 12, 8, 21, 4, 1]}, "mean_frequency_cm-1": 145, "mean_frequency_by_element_cm-1": {"W": 148, "Te": 144}, "debye_temperature_of_the_mean_frequency_K": 279, "widest_gap_cm-1": 14, "branch_groups": [{"branches": 6, "range_cm-1": [0, 109], "kinetic_energy_percent": {"Te": 55, "W": 45}}, {"branches": 6, "range_cm-1": [123, 184], "kinetic_energy_percent": {"Te": 99}}, {"branches": 6, "range_cm-1": [196, 247], "kinetic_energy_percent": {"W": 54, "Te": 46}}], "zero_point_energy_meV_per_atom": 27.0, "vibrational_free_energy_meV_per_atom": {"50 K": 26, "100 K": 22, "200 K": 0, "298 K": -34, "600 K": -179, "1000 K": -431}, "vibrational_entropy_J_per_K_mol_atoms": {"50 K": 4.7, "100 K": 13.7, "200 K": 27.7, "298 K": 37.0, "600 K": 54.0, "1000 K": 66.7}, "isochoric_heat_capacity_J_per_K_mol_atoms": {"50 K": 8.5, "100 K": 17.3, "200 K": 22.5, "298 K": 23.8, "600 K": 24.7, "1000 K": 24.8}, "isochoric_specific_heat_at_298_K_J_per_g_K": 0.163, "mean_on_site_force_constant_N_per_m": {"W": 288, "Te": 176}, "rms_displacement_along_one_axis_at_298_K_Å": {"W": 0.076, "Te": 0.08}, "rms_displacement_along_one_axis_at_0_K_Å": {"W": 0.03, "Te": 0.034}, "rms_displacement_by_axis_at_298_K_Å": {"W": {"c": 0.078, "perpendicular to c": 0.074}, "Te": {"c": 0.086, "perpendicular to c": 0.076}}}, "measured": ["Measured on WTe2 (Pmn21): Debye temperature 134 K (from the heat capacity).", "Measured on WTe2 (Pmn21): standard entropy 132.7 J/(mol K) (298.15 K, adiabatic calorimetry)."], "structure": {"cell": {"a": 3.539, "c": 14.212}, "sites": [["W", "2c", "1/3", "2/3", 0.25], ["Te", "4f", "1/3", "2/3", 0.6234]], "relaxed_in": "r²SCAN+rVV10", "starting_structure": "a calculated one from the Materials Project"}, "ground_state": {"method": "r²SCAN+rVV10", "program": "dft", "energy_above_hull_meV_per_atom": 30, "magnetic_order": "none"}, "notes_on_the_results": {"notes": ["The optical frequencies at Γ are without the shift of the longitudinal modes, which takes none above the highest.", "The zone's boundary is listed only where a wave doubles the cell. The softest mode there has 58% of its kinetic energy on Te and 42% on W, and moves the atoms mostly perpendicular to c.", "The displacements are rough, since they rest on long waves that slide layers, chains or molecules past one another.", "The remaining notes are on the crystal's structure and ground state.", "The crystal lies 30 meV per atom above another structure of this formula, one from the Materials Project in space group Pmn2_1."]}, "run_times": {"this_property": ["r²SCAN+rVV10 single point (6 atoms, 432 k-points): 10 s on 4 vCPUs (AMD EPYC).", "r²SCAN+rVV10 single point, 21 runs: from 10 s (6 atoms, 432 k-points) to 2.2 min (36 atoms, 72 k-points) on 16 vCPUs (AMD EPYC), summing to 22 min.", "r²SCAN DFPT permittivity and Born charges with their ground state (6 atoms, 243 k-points, further k-points of its own for the field's response): 17 s on 16 vCPUs (AMD EPYC).", "phonopy, phonon spectrum and thermal properties from given force constants (6 atoms): 2 s on 4 vCPUs (AMD EPYC).", "phonopy, phonon density of states from given force constants (6 atoms): 2 s on 4 vCPUs (AMD EPYC).", "phonopy, phonon dispersion from given force constants (6 atoms): 2 s on 4 vCPUs (AMD EPYC).", "Together these used 5.9 vCPU-hours."]}}